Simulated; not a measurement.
{"formula": "RbNa6BiO6", "space_group": "R-3m", "property": "refractive index and optical absorption", "method": {"name": "r²SCAN by independent particles, moved to HSE06's gap, without excitons, local fields, phonons or spin–orbit coupling", "program": "dft", "known_error": "In our tests on 54 crystals with direct gaps over 1.2 eV, it missed the refractive index measured below the gap by 3% on average, while Abbe numbers were about a quarter too high, and absorption near the edge was often only half the measured."}, "notes": ["If p, d or f levels of Bi form a band edge, spin–orbit coupling mixes them, which can brighten a weak or forbidden transition, though not one that parity forbids.", "The onsets share the error of HSE06's gap. In our tests on 150 semiconductors to which it gave 1 to 4 eV, HSE06 missed the measured gap by 0.3 eV on average, and was up to about 1 eV too narrow in ionic ones.", "The remaining notes are on the crystal's structure and ground state.", "The gap in r²SCAN is typically 20 to 30% too narrow, by our tests."], "structure": {"cell": {"a": 9.463, "c": 7.956}, "sites": [["Rb", "3a", 0, 0, 0], ["Na", "18g", 0.3387, 0, 0.5], ["Bi", "3b", 0, 0, 0.5], ["O", "18h", 0.1081, 0.8919, 0.6572]], "relaxed_in": "r²SCAN", "starting_structure": "a calculated one, made by putting other elements into a structure from the Materials Project or the Crystallography Open Database and relaxing it with the learned potential PET-OMat"}, "values": {"refractive_index_at_long_wavelengths": 1.8, "electronic_permittivity": 3.22, "refractive_index_at_589_nm": 1.87, "refractive_index_at_589_nm_by_polarisation": {"across c": 1.87, "along c": 1.88}, "birefringence_at_long_wavelengths": 0.005, "birefringence_at_589_nm": 0.01, "abbe_number": null, "onset_of_direct_absorption_at_1_per_μm_eV": 3.12, "onset_above_band_gap_eV": 0.45, "onset_of_direct_absorption_at_10_per_μm_eV": 3.56, "direct_absorption_at_589_nm_per_μm": 0, "efficiency_of_an_ideal_solar_cell_0.5_μm_thick_by_direct_absorption_percent": 3.1}, "ground_state": {"method": "r²SCAN", "program": "dft", "energy_above_hull_meV_per_atom": 36, "magnetic_order": "none"}, "notes_on_the_results": {"notes": ["Every transition is moved up by 0.99 eV, which makes the least direct gap 2.68 eV, as in HSE06. That is also its band gap, to within 0.02 eV.", "The transition across r²SCAN's least direct gap, at Γ, is forbidden or nearly so: its Kane energy 2|p|²/m is under 0.01 eV. The first transition at that point whose mean Kane energy is 1 eV or more lies 0.44 eV higher.", "Direct absorption that is under 1 per μm, but can still matter in a thick piece, begins at the least direct gap of 2.68 eV.", "The polarisations' onsets lie close together: their spread, from where one reaches 1 per μm to where all do, is 0.01 eV.", "Up to 10 eV, the mean ε₂, smoothed by 0.1 eV, has peaks of 3.3 at 4.4 eV, 4.9 at 6.7 eV and 3.8 at 7.9 eV.", "The mean index rises by 0.0711 from 656 to 486 nm, for an Abbe number of 12.2, which doesn't count, since the crystal absorbs at or near those wavelengths.", "Sunlight (AM1.5G) offers 4.3 mA/cm² above the band gap of 2.67 eV, of which a film 500 nm thick on a mirror, with no reflection at its front, absorbs 1.4. With only the radiative loss of a perfect absorber with that gap, a film's efficiency would be 3.1%."]}, "run_times": {"this_property": ["HSE06 single point with band energies (14 atoms, 54 k-points, bands at 3 k-points): 20 s on 16 vCPUs (Intel Xeon).", "r²SCAN single point with independent-particle optics (14 atoms, 100 k-points, 101 bands, k·p interpolation between the k-points): 58 s on 4 vCPUs (Intel Xeon).", "r²SCAN single point with independent-particle optics (14 atoms, 100 k-points, 1 k-point for the optics, 21 empty bands): 16 s on 4 vCPUs (Intel Xeon).", "Together these used 10 vCPU-minutes."]}}